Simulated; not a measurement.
{"formula": "CaAlPO", "space_group": "Pmc2_1", "property": "dielectric response", "method": {"name": "r²SCAN perturbation theory, at 0 K", "program": "dft", "known_error": "In our tests against measurements, in r²SCAN, electronic permittivities of main-group and closed-shell compounds were typically 4% too high (65 crystals), and static ones under 20 were 4% off (85, mostly measured at room temperature)."}, "notes": ["The indices and the reflectance, at normal incidence, hold well below the gap and above the vibrations, and the polarisability is by Clausius and Mossotti's relation. A single permittivity is a mean over directions, and the single index and the reflectance follow from the mean electronic permittivity. The principal indices are listed lowest first, and the birefringence is their spread.", "Tensors have x along a and y in the plane of a and b, and a Born tensor is that of the atom at its site's listed position, with a row for each direction of the field.", "The listed frequencies are harmonic, at Γ and transverse, with each degenerate set given once. Stability away from Γ wasn't calculated.", "The remaining notes are on the crystal's structure and ground state.", "The gap in r²SCAN is typically 20 to 30% too narrow, by our tests."], "caution": "Some of these results are doubtful; see the notes after them.", "values": {"static_permittivity": 9.47, "electronic_permittivity": 4.98, "ionic_permittivity": 4.5, "refractive_index": 2.23, "principal_refractive_indices": [2.184, 2.193, 2.314], "birefringence": 0.13, "reflectance_below_the_gap": 0.145, "electronic_polarisability_Å3_per_formula_unit": 10.4, "static_permittivity_tensor": [[10.5, 0, 0], [0, 9.73, 0], [0, 0, 8.19]], "electronic_permittivity_tensor": [[5.35, 0, 0], [0, 4.77, 0], [0, 0, 4.81]], "born_charges_e": [{"site": "Ca", "mean": 2.27, "tensor": [[1.79, 0, 0], [0, 2.42, 0.08], [0, 0.22, 2.6]]}, {"site": "Al", "mean": 2.58, "tensor": [[3.46, 0, 0], [0, 2.12, -0.22], [0, -0.03, 2.15]]}, {"site": "P", "mean": -2.38, "tensor": [[-2.82, 0, 0], [0, -2.13, 0.01], [0, 0, -2.21]]}, {"site": "O", "mean": -2.46, "tensor": [[-2.43, 0, 0], [0, -2.42, 0.69], [0, 0.58, -2.54]]}], "infrared_active_frequencies_cm-1": [114, 143, 193, 212, 220, 259, 301, 324, 330, 378, 384, 408, 417, 458, 536, 648, 674], "permittivity_that_each_adds": [0.01, 0.11, 0.31, 1.11, 0.01, 0.15, 0.04, 0.52, 0.01, 0.26, 0.01, 0.15, 1.15, 0.21, 0.01, 0.21, 0.22], "other_optical_frequencies_cm-1": [138, 161, 365, 410], "highest_polar_longitudinal_frequency_cm-1": 725}, "structure": {"cell": {"a": 3.979, "b": 6.786, "c": 5.634}, "sites": [["Ca", "2a", 0, 0.2122, 0], ["Al", "2b", 0.5, 0.3822, 0.4027], ["P", "2a", 0, 0.2164, 0.5012], ["O", "2b", 0.5, 0.3919, 0.0744]], "relaxed_in": "r²SCAN", "starting_structure": "a calculated one from the Open Quantum Materials Database"}, "ground_state": {"method": "r²SCAN", "program": "dft", "energy_above_hull_meV_per_atom": 69, "magnetic_order": "none"}, "notes_on_the_results": {"notes": ["The k-mesh may be coarse for the vibrations. It wasn't refined further, since a small error in their forces would change the static permittivity by under 4%.", "Of the 4.50 that the ions add to the mean permittivity, 1.15 comes from the vibration at 417 cm⁻¹ (kinetic energy 62% Al and 32% P), 1.11 from that at 212 cm⁻¹ (61% Ca, 24% P and 11% Al) and 0.52 from that at 324 cm⁻¹ (62% P, 26% Ca and 11% Al). The lowest vibration that adds 0.1 or more is at 143 cm⁻¹ (56% Ca and 38% P), and adds 0.11. The polar vibrations' mean frequency, weighted by what each adds and taken over inverse squares, is 278 cm⁻¹.", "The lowest optical vibration's kinetic energy is 43% Ca, 29% P, 18% Al and 11% O, and the highest one's 73% O and 27% Al.", "In this method a strain lowers the structure's energy, so it is mechanically unstable, and these values are for it undistorted."]}, "run_times": {"this_property": ["r²SCAN DFPT Γ-point phonons, permittivity and Born charges with their ground state (8 atoms, 90 k-points, 420-point k-mesh for the density and further k-points of its own for the field's response): 27 s on 16 vCPUs (Intel Xeon)."]}}